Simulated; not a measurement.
{"formula": "MnSn2F6", "space_group": "C2/c", "property": "band gap", "method": {"name": "HSE06, without phonons or spin–orbit coupling, but for the values that name the coupling", "program": "dft"}, "notes": ["The least direct gap is taken within one spin.", "Excitations within a partly filled d shell can absorb light far below this gap.", "That is with the moments along c, and is only an estimate, since a magnet's band edges may be other states in the two methods.", "Coordinates of k are in the reciprocal axes of the conventional cell.", "The remaining notes are on the crystal's structure and ground state.", "r²SCAN+U+rVV10 can choose the wrong magnetic order, or give one to a crystal that really has none."], "caution": "The crystal's structure or ground state is in some doubt; see the notes after the results.", "structure": {"cell": {"a": 9.199, "b": 13.204, "c": 5.283, "beta": 100.57}, "sites": [["Mn", "4e", 0, 0.0842, 0.25], ["Sn", "8f", 0.1829, 0.3986, 0.0384], ["F", "8f", 0.1206, 0.4336, 0.6398], ["F", "8f", 0.1267, 0.1794, 0.0767], ["F", "8f", 0.1441, 0.0172, 0.5661]], "relaxed_in": "r²SCAN+U+rVV10 (U = 1.7 eV on Mn)", "starting_structure": "a calculated one from the Alexandria database"}, "values": {"band_gap_eV": 4.6, "gap_type": "indirect", "valence_top_at": "Γ", "conduction_bottom_at": "zone-boundary point k = (0, 1, 0)", "least_direct_gap_eV": 4.71, "least_direct_gap_at": "zone-boundary point k = (0, 1, 0)", "band_gap_with_spin_orbit_eV": 4.58, "sizes_of_the_largest_moments_within_atomic_spheres_μB": {"Mn": 4.19}}, "ground_state": {"method": "r²SCAN+U+rVV10", "program": "dft", "energy_above_hull_meV_per_atom": 87, "band_gap_eV": 3.6, "band_gap_with_spin_orbit_eV": 3.58, "magnetic_order": "ferromagnetic", "kind_of_order_is_decided_in_this_method": false}, "notes_on_the_results": {"notes": ["Both edges belong to the majority spin.", "The gap with spin–orbit coupling is HSE06's, less the 0.02 eV that the coupling takes from the gap in r²SCAN+U+rVV10 on this structure.", "The remaining notes are on the crystal's structure and ground state.", "The magnetic order is undecided, since the lowest states are too close to rank with confidence.", "The gap depends on the order: in r²SCAN+U+rVV10 and on the same k-points, another state, with opposed spins and no net moment, has a gap that is 0.15 eV wider."], "on_the_method": {"known_error": "We have no test on such salts of divalent manganese, and in our tests on ten ionic halides without moments, to which it gave 4 to 6 eV, HSE06 was 1.1 to 2.6 eV narrower than the measured band gap."}}, "run_times": {"this_property": ["HSE06 single point with band energies (18 atoms, 16 k-points, bands at 2 k-points, spin-polarised): 37 s on 16 vCPUs (AMD EPYC)."]}}